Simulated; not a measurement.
{"formula": "SrLa4ON4", "space_group": "I4/m", "property": "Seebeck coefficient against doping and temperature", "of": {"carriers": "electrons"}, "method": {"name": "Boltzmann equation at a constant relaxation time, on HSE06's bands with spin–orbit coupling", "program": "The DFT code and BoltzTraP2 26.3.1", "known_error": "In our tests on 16 doped crystals with gaps under 1 eV in r²SCAN, it missed 66 measured coefficients by 20 μV/K in the median, and nine in ten by under 70. Our tests had bands that were fitted to HSE06's levels at fewer k-points."}, "notes": ["Each mass is that of one parabolic band with as many electrons and the same conductivity or Seebeck coefficient.", "The values without an axis are for grains of all orientations side by side.", "While one sign of carrier conducts, the coefficient depends on how the relaxation time changes with energy, and not on its length. The second set of values has scattering in proportion to the density of states, which in doped crystals missed measurements by more, nearly always falling short, and sometimes had the wrong sign.", "The highest power factor is sought among the dopings of 10¹⁷ to 10²¹ per cm³ that give the coefficient the carriers' own sign, and leave the Fermi level within 0.5 eV of the gap.", "Doping only moves the Fermi level in the static crystal's bands, which is crude at 10²¹ per cm³. Phonon drag and polarons are left out, and whether the crystal can be so doped or so heated isn't calculated."], "structure": {"cell": {"a": 8.378, "c": 5.26}, "sites": [["Sr", "2a", 0, 0, 0], ["La", "8h", 0.1967, 0.3998, 0], ["O", "2b", 0, 0, 0.5], ["N", "8h", 0.1035, 0.6848, 0]], "relaxed_in": "r²SCAN", "starting_structure": "a calculated one, made by putting other elements into a structure from the Materials Project or the Crystallography Open Database and relaxing it with the learned potential PET-OMat"}, "values": {"net_doping_per_cm3": [1e+18, 1e+19, 1e+20, 1e+21], "seebeck_coefficient_microvolt_per_K": {"300 K": [-487, -293, -128, -32], "600 K": [-590, -393, -206, -60], "900 K": [-641, -447, -254, -86]}, "seebeck_coefficient_with_scattering_by_density_of_states_microvolt_per_K": {"300 K": [-428, -235, -83, -18], "600 K": [-528, -332, -154, -36], "900 K": [-586, -390, -202, -55]}, "seebeck_coefficient_by_axis_microvolt_per_K": {"a": {"300 K": [-491, -298, -133, -31], "600 K": [-595, -398, -210, -57], "900 K": [-646, -449, -255, -80]}, "c": {"300 K": [-482, -287, -121, -34], "600 K": [-582, -385, -199, -67], "900 K": [-633, -443, -252, -95]}}, "conductivity_over_relaxation_time_1e18_per_ohm_m_s": {"300 K": [0.061, 0.61, 6.1, 59], "600 K": [0.061, 0.61, 6.0, 57], "900 K": [0.06, 0.6, 5.9, 55]}, "conductivity_over_relaxation_time_by_axis_1e18_per_ohm_m_s": {"a": {"300 K": [0.055, 0.55, 5.6, 58], "600 K": [0.056, 0.56, 5.7, 55], "900 K": [0.056, 0.56, 5.6, 52]}, "c": {"300 K": [0.075, 0.75, 7.1, 61], "600 K": [0.07, 0.7, 6.8, 61], "900 K": [0.067, 0.66, 6.5, 61]}}, "undoped_seebeck_coefficient_microvolt_per_K": {"600 K": -422, "900 K": -341}, "undoped_seebeck_coefficient_with_scattering_by_density_of_states_microvolt_per_K": {"600 K": -966, "900 K": -685}, "undoped_seebeck_coefficient_by_axis_microvolt_per_K": {"a": {"600 K": -1056, "900 K": -760}, "c": {"600 K": 111, "900 K": 44}}, "undoped_conductivity_over_relaxation_time_1e18_per_ohm_m_s": {"600 K": 4.3e-05, "900 K": 0.0056}, "undoped_conductivity_over_relaxation_time_by_axis_1e18_per_ohm_m_s": {"a": {"600 K": 2.9e-05, "900 K": 0.004}, "c": {"600 K": 7e-05, "900 K": 0.0087}}, "undoped_carriers_of_each_sign_per_cm3": {"600 K": 480000000000000.0, "900 K": 6.7e+16}, "fermi_level_above_the_conduction_band_bottom_eV": {"300 K": [-0.08, -0.01, 0.08, 0.33], "600 K": [-0.22, -0.09, 0.05, 0.32], "900 K": [-0.38, -0.2, 0.0, 0.31]}, "conductivity_mass_in_electron_masses": {"300 K": [0.46, 0.46, 0.46, 0.48], "600 K": [0.46, 0.46, 0.47, 0.5], "900 K": [0.47, 0.47, 0.48, 0.52]}, "seebeck_mass_in_electron_masses": {"300 K": [0.95, 0.97, 1.1, 1.1], "600 K": [1.1, 1.1, 1.1, 1.0], "900 K": [1.1, 1.1, 1.1, 1.0]}, "highest_power_factor_over_relaxation_time_1e10_W_per_m_K2_s": {"300 K": 10, "600 K": 30, "900 K": 50}, "doping_at_that_power_factor_per_cm3": {"300 K": 1e+20, "600 K": 3e+20, "900 K": 4e+20}, "seebeck_coefficient_at_that_power_factor_microvolt_per_K": {"300 K": -107, "600 K": -128, "900 K": -148}, "gap_of_these_bands_eV": 1.31}, "ground_state": {"method": "r²SCAN", "program": "dft", "energy_above_hull_meV_per_atom": 20, "magnetic_order": "none"}, "notes_on_the_results": {"notes": ["HSE06's levels were calculated at every k-point. A rough fit to them, from r²SCAN's bands, served only to choose the first of those k-points.", "The bands have a gap of 1.31 eV, against a gap of 0.76 eV in r²SCAN with spin–orbit coupling. HSE06 places f bands only roughly, so these results would be unreliable if the narrow f bands of La lay near a band edge, which this calculation doesn't tell.", "Within 0.3 eV of their bottom, the conduction bands have minima at the zone-boundary point k = (0.5, 0.5, 0) (2 valleys) and at the zone-boundary point k = (1, 0, 0) (one valley, 0.06 eV higher). Here k is in the reciprocal axes of the conventional cell. Valleys with a barrier of under 15 meV between them count as one. Where two bands cross, the interpolation can make the crossing look like a valley.", "The sums count the calculated bands' states within 1.2 eV of the band edges, with BoltzTraP2's limit on the Fermi function's argument (fd._FD_XMAX) set to 60. For the second set, our script finds the mean squared velocity at each energy in bins of 0.005 meV, on up to eight randomly shifted k-meshes.", "BoltzTraP2 interpolated the bands from 293 k-points that symmetry leaves distinct, and misses further points near the edges by about 1 meV. As a check, the sums were repeated with those further points in the interpolation, with other random shifts. That changes the given tables of Seebeck coefficients and conductivities by 1% or less, with a coefficient's size taken as at least 86 μV/K and at most 500.", "The undoped values hang on the gap, and the coefficient above all on the assumption that electrons and holes have the same relaxation time. At 600 and 900 K they hold only for a perfect crystal, since a real one's defects can outnumber so few carriers. At 300 K so few carriers cross the gap that they aren't given.", "The remaining notes are on the crystal's structure and ground state.", "At its size, the gap in r²SCAN is typically 20 to 40% too narrow, by our tests, and can be under half the real one."]}, "run_times": {"this_property": ["r²SCAN+SOC single point with band energies, 6 runs (10 atoms, 96 k-points): from 10 s (bands at 9 k-points) to 41 s (bands at 149 k-points) on 16 vCPUs (AMD EPYC), summing to 2.0 min.", "Gaussian-process model of a hybrid's correction to the bands, 4 runs: 1 to 3 s each on 4 vCPUs (AMD EPYC), summing to 8 s.", "HSE06+SOC single point with band energies, 3 runs (10 atoms, 45 k-points, light settings): from 87 s (bands at 18 k-points) to 87 s (bands at 12 k-points) on 16 vCPUs (AMD EPYC), summing to 4.3 min.", "HSE06+SOC single point with band energies, 3 runs (10 atoms, 45 k-points, light settings): from 6.9 min (bands at 117 k-points) to 19 min (bands at 116 k-points) on 16 vCPUs (Intel Xeon), summing to 40 min.", "BoltzTraP2, band interpolation and Boltzmann transport, 2 runs (10 atoms, 11 bands): 17 s (321 irreducible k-points) and 18 s (293 irreducible k-points) on 4 vCPUs (AMD EPYC).", "BoltzTraP2, band interpolation and search for valleys (10 atoms, 11 bands, 293 irreducible k-points): 5 s on 4 vCPUs (AMD EPYC).", "Together these used 13 vCPU-hours."]}}